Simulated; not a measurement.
{"formula": "Ti5FeCo6", "space_group": "Immm", "property": "magnetocrystalline anisotropy and orbital moments", "method": {"name": "r²SCAN with spin–orbit coupling, in the projected form, by second variation, summed by tetrahedra, without the spins' canting", "program": "dft", "known_error": "On 20 ferromagnetic metals in our tests, given their measured structures and orders, it had the measured easy direction for 16 and the anisotropy constant within a factor of two for 10, but another order can reverse its sign. r²SCAN has no unique form for spins that can tilt. On 60 random magnets with small cells, in the DFT code but with smearing, older PAW data and coarser k-meshes, the spin–orbit part in its multicollinear form, which we trust less, differed from the projected form's by a median of 21%, and had the other sign for 6."}, "notes": ["The anisotropy is for 0 K, and includes the dipolar energy. We haven't tested the orbital moments against measurements.", "An element's sites are numbered as they come in the structure.", "The remaining notes are on the crystal's structure and ground state.", "r²SCAN puts the magnetic metals Cr, Fe and Co too low in energy beside many of their compounds, so one that has been made can seem unstable, most of all where that element is among its competing phases.", "r²SCAN can give a metal moments that are too large, or that the real one lacks, and can choose the wrong order."], "caution": "Some of these results are doubtful; see the notes after them.", "values": {"anisotropy_constant_MJ_per_m3": 0.0017, "anisotropy_energy_meV_per_magnetic_atom": 0.0002, "easy_axis": "c", "hard_axis": "a", "direction_is_clear_of_the_k_point_error": false, "spin_magnetisation_T": 0.68, "orbital_moments_μB": {"spins along c": {"Ti1": -0.014, "Ti2": -0.014, "Ti3": -0.013, "Fe": 0.054, "Co1": 0.053, "Co2": 0.044}, "spins along b": {"Ti1": -0.012, "Ti2": -0.014, "Ti3": -0.014, "Fe": 0.053, "Co1": 0.048, "Co2": 0.046}}}, "structure": {"cell": {"a": 4.191, "b": 5.924, "c": 12.58}, "sites": [["Ti", "2a", 0, 0, 0], ["Ti", "4i", 0, 0, 0.336], ["Ti", "4j", 0.5, 0, 0.1674], ["Fe", "2d", 0.5, 0, 0.5], ["Co", "4h", 0, 0.2482, 0.5], ["Co", "8l", 0, 0.2512, 0.1656]], "relaxed_in": "r²SCAN", "starting_structure": "a calculated one from the Alexandria database"}, "ground_state": {"method": "r²SCAN", "program": "dft", "energy_above_hull_meV_per_atom": 14, "magnetic_order": "ferromagnetic"}, "notes_on_the_results": {"notes": ["Spin–orbit coupling is added to the collinear state by second variation. In r²SCAN the spin moments within atomic spheres are Ti1 −0.27, Ti2 −0.30, Ti3 −0.32, Fe 3.22, Co1 1.53, Co2 1.47 μB. The magnetic atoms are taken to be those of Fe, Co1 and Co2.", "The easiest direction comes out as c. Spins along b cost 0.0002 meV per magnetic atom more, and along a, the hardest, 0.0063. The barrier between the first two is K = 0.0017 MJ/m³, to within about 0.0022 from the k-points and how they are summed. K is too near its error, so which direction is easier isn't settled.", "In meV per magnetic atom, the energy along b less that along c is made of +0.0012 from spin–orbit coupling in second variation with smearing, +0.0002 from removing the smearing and −0.0012 from the dipolar fields between the atoms (without a sample's shape). Half the change in each element's spin–orbit energy is Ti −0.0001, Fe +0.0012, Co +0.0002. That splits what two elements cause together equally between them, and would add up to the first part if second order were exact.", "Orbital moments are means over a site's atoms, projected on orthogonalised (Löwdin) atomic orbitals, in second variation, and positive where parallel to the atom's spin.", "The anisotropy field 2|K|/M would be 0.0062 T and the hardness 0.07, but no field, magnetic hardness or energy product is given as a value, since K's sign isn't settled.", "The dipolar part is summed over the spin density of the run without spin–orbit coupling. It leaves out each atom's field on itself, taking an atom to be all the points that lie nearest to it. With touching spheres as the atoms, it would be −0.0011 meV per magnetic atom, in place of −0.0012.", "In its projected form, r²SCAN sees the spin density only along the direction that is being tested, so a tilt of the spins away from that direction has no exchange field. Symmetry lets the spins cant when they lie along some of these directions. The projected form leaves out the energy of that canting, which can exceed the whole anisotropy, and reverse its sign.", "The finest k-mesh has 1,944 points. The directions' energies are summed on it by tetrahedra, which have no smearing but converge more slowly with the k-mesh. The density, the spin and orbital moments and the elements' shares have a Gaussian smearing of 0.1 eV. The PAW data and the cutoff, of 561 eV, are the defaults of the DFT code."]}, "run_times": {"this_property": ["r²SCAN single point (12 atoms, 243 k-points, spin-polarised): 29 s on 4 vCPUs (Intel Xeon).", "NumPy and SciPy, dipolar sum over the spin density: 6 s on 4 vCPUs (Intel Xeon).", "r²SCAN single point with force-theorem magnetic anisotropy, continued from the converged state (12 atoms, 243 k-points, 1,944-point k-mesh for the non-self-consistent bands, spin-polarised): 5.0 min on 4 vCPUs (Intel Xeon).", "Together these used 22 vCPU-minutes."]}}